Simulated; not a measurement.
{"material": "amorphous Si₀.₆Sc₀.₄O₁.₈ on Si", "family": "amorphous insulators on silicon, germanium and other cubic channels", "design": {"channel": "Si", "host": "Si", "guest": "Sc", "share": 0.4, "nitrogen": 0}, "what": "one periodic stack of amorphous Si₀.₆Sc₀.₄O₁.₈ and Si(001), with two interfaces", "formula": "Sc18O97Si115", "method": "A stack is periodic, with two abrupt interfaces on Si(001), and has no native oxide, interlayer, hydrogen or fixed charge. The insulator has just enough extra anions to take the electrons of the faces' cut bonds. The insulator was melted and quenched between the faces by the learned potential PET-MAD, with every mass set to 25 u, under restraints that keep the channel whole, its back bonds free of anions, the anions apart and the film unpolarised. Then r²SCAN relaxed it for up to about eight steps at one k-point, with the channel's inner planes held, and lined up the two sides by the potentials at their atoms. The insulator's edges are medians over 6 cells of the glass alone, which PET-MAD quenched and r²SCAN relaxed. They are from PBE0 with 1/ε∞ of exact exchange, in one snapshot of PET-MAD's zero-point and 300 K vibrations. The channel's edges are HSE06's at r²SCAN's lattice, with the valence edge raised as spin–orbit coupling raises r²SCAN's. The code is our DFT code, but for the channel's lattice and spin–orbit shift and the glass's ε∞, which are VASP's.", "check_against_measurements": {"summary": "This method failed its check, against internal photoemission from one group on 12 channels and photoemission from seven groups on silicon. Between channels, a change in the insulator's conduction edge over the channel's valence edge was 0.68 eV off (root mean square), where 0.5 was allowed and predicting no change gives 0.70. A change of insulator was 0.69 eV off for electrons, against 0.64, and 0.87 for holes, against 0.92. Without silica, both were about twice as far off as predicting no change. Against internal photoemission, the conduction edges of insulators other than silica lay 0.5 eV too low on silicon, on average, and 0.5 eV too high on germanium. Barriers for holes were 0.7 eV too high on average, and Al₂O₃'s and HfO₂'s on silicon 0.9 to 2.3 eV too high. Nine of the alloy channels weren't compared, SiGe among them. The channel's gap, which the barrier for electrons subtracts, is unchecked, as are the density, the permittivity and the bonds.", "properties": {}}, "caveats": ["The potential feels no long-range field, and it sets where the ions near the interface end up, and so the interface's dipole. Melting eight pairs again in r²SCAN moved their mean barriers by up to 0.7 eV, and the standard errors leave that out.", "A stack has a gap if r²SCAN gives it over 0.3 eV at its one k-point. The others are averaged in, and the mean is unsound if they are the majority.", "By our own rule, a cell is partly crystallised if its cations' strongest Bragg peak is over half a perfect crystal's. Glassy ones have 0.15 to 0.4 of it, and some lie between.", "The hybrid's gaps of these glasses can miss those of real films by about 2 eV either way. Silica's is 9.9 eV against a measured 8.9 (Afanas'ev and Stesmans, 2000)."], "against_photoemission": "This very pair wasn't compared. In the check's Si₀.₆Hf₀.₄O₂ on Si, the insulator's conduction edge over the channel's valence edge is 0.28 eV above one group's measured value, and the barrier for holes is 1.22 eV above one group's measured value. In the check's SiO₂ on Si, the insulator's conduction edge over the channel's valence edge is 0.11 eV below the median of 3 series of measurements (whose values span 0.2 eV), and the barrier for holes is 1.13 eV above the median of 5 series of measurements (whose values span 0.5 eV). This design may miss by another amount.", "this_stack": {"electron_barrier_ev": 1.492, "hole_barrier_ev": 5.244, "r2scan_gap_at_one_k_point_ev": 1.021}, "mean_of_all_stacks": {"electron_barrier_ev": 2.176, "hole_barrier_ev": 4.56, "percent_with_a_gap": 80.0}, "partly_crystallised": false, "strongest_bragg_peak_of_the_cations": 0.221, "mean_atom_of_the_channel_faces": {"bonds_to_insulator_anions": 2.062, "bonds_to_insulator_cations": 0.0, "bonds_along_the_face": 0.0, "share_with_under_four_bonds": 0.0}, "largest_force_left_ev_angstrom": 0.068, "quench_ps": 13.8, "structure_from_learned_potential": {"lattice_angstrom": [[10.88, 0.0, 0.0], [0.0, 10.88, 0.0], [0.0, 0.0, 32.613]], "sites_fractional": [["Si", 0.9843, 0.969, 0.4098], ["Si", 0.2742, 0.2733, 0.4232], ["Si", 0.0081, 0.528, 0.4118], ["Si", 0.2265, 0.7174, 0.416], ["Si", 0.5185, 0.0207, 0.4217], ["Si", 0.741, 0.2108, 0.4167], ["Si", 0.4975, 0.467, 0.4231], ["Si", 0.7766, 0.77, 0.4145], ["Si", 0.126, 0.373, 0.3791], ["Si", 0.3765, 0.1284, 0.3792], ["Si", 0.1318, 0.8641, 0.3724], ["Si", 0.3829, 0.6133, 0.3797], ["Si", 0.634, 0.3659, 0.3782], ["Si", 0.876, 0.1146, 0.3716], ["Si", 0.6206, 0.8753, 0.3783], ["Si", 0.8759, 0.6335, 0.3691], ["Si", 0.0019, 0.2507, 0.3347], ["Si", 0.2539, 0.0028, 0.3351], ["Si", 0.0032, 0.7528, 0.3297], ["Si", 0.2514, 0.497, 0.3354], ["Si", 0.5009, 0.2498, 0.335], ["Si", 0.7437, 0.9942, 0.3327], ["Si", 0.4983, 0.7471, 0.3362], ["Si", 0.748, 0.4974, 0.334], ["Si", 0.125, 0.125, 0.2919], ["Si", 0.375, 0.375, 0.2919], ["Si", 0.125, 0.625, 0.2919], ["Si", 0.375, 0.875, 0.2919], ["Si", 0.625, 0.125, 0.2919], ["Si", 0.875, 0.375, 0.2919], ["Si", 0.625, 0.625, 0.2919], ["Si", 0.875, 0.875, 0.2919], ["Si", 0.0, 0.0, 0.2502], ["Si", 0.25, 0.25, 0.2502], ["Si", 0.0, 0.5, 0.2502], ["Si", 0.25, 0.75, 0.2502], ["Si", 0.5, 0.0, 0.2502], ["Si", 0.75, 0.25, 0.2502], ["Si", 0.5, 0.5, 0.2502], ["Si", 0.75, 0.75, 0.2502], ["Si", 0.125, 0.375, 0.2085], ["Si", 0.375, 0.125, 0.2085], ["Si", 0.125, 0.875, 0.2085], ["Si", 0.375, 0.625, 0.2085], ["Si", 0.625, 0.375, 0.2085], ["Si", 0.875, 0.125, 0.2085], ["Si", 0.625, 0.875, 0.2085], ["Si", 0.875, 0.625, 0.2085], ["Si", 0.0, 0.25, 0.1668], ["Si", 0.25, 0.0, 0.1668], ["Si", 0.0, 0.75, 0.1668], ["Si", 0.25, 0.5, 0.1668], ["Si", 0.5, 0.25, 0.1668], ["Si", 0.75, 0.0, 0.1668], ["Si", 0.5, 0.75, 0.1668], ["Si", 0.75, 0.5, 0.1668], ["Si", 0.125, 0.125, 0.1251], ["Si", 0.375, 0.375, 0.1251], ["Si", 0.125, 0.625, 0.1251], ["Si", 0.375, 0.875, 0.1251], ["Si", 0.625, 0.125, 0.1251], ["Si", 0.875, 0.375, 0.1251], ["Si", 0.625, 0.625, 0.1251], ["Si", 0.875, 0.875, 0.1251], ["Si", 0.9953, 0.0036, 0.0819], ["Si", 0.2512, 0.2525, 0.0821], ["Si", 0.0004, 0.4982, 0.0819], ["Si", 0.2507, 0.7519, 0.0836], ["Si", 0.4947, 0.0061, 0.0829], ["Si", 0.7568, 0.2454, 0.082], ["Si", 0.4961, 0.5038, 0.0825], ["Si", 0.7487, 0.7519, 0.0825], ["Si", 0.1302, 0.3766, 0.0387], ["Si", 0.3666, 0.1255, 0.0383], ["Si", 0.1264, 0.88, 0.0431], ["Si", 0.3768, 0.6354, 0.0392], ["Si", 0.6229, 0.3714, 0.045], ["Si", 0.8815, 0.1262, 0.0342], ["Si", 0.6249, 0.8837, 0.0425], ["Si", 0.8734, 0.6254, 0.041], ["Si", 0.0396, 0.2316, 0.9927], ["Si", 0.237, 0.9989, 0.9945], ["Si", 0.0246, 0.7329, 0.0034], ["Si", 0.2331, 0.5281, 0.9983], ["Si", 0.5242, 0.2288, 0.0016], ["Si", 0.7265, 0.015, 0.9953], ["Si", 0.468, 0.8024, 0.0011], ["Si", 0.7388, 0.4987, 0.0034], ["O", 0.8059, 0.0539, 0.7833], ["Sc", 0.7771, 0.5491, 0.4809], ["O", 0.1486, 0.6868, 0.8277], ["O", 0.6298, 0.1196, 0.4325], ["Si", 0.4982, 0.2843, 0.7687], ["O", 0.8878, 0.6446, 0.7083], ["Si", 0.5886, 0.6523, 0.9387], ["Si", 0.2657, 0.3236, 0.6665], ["Si", 0.9509, 0.459, 0.5515], ["O", 0.15, 0.8789, 0.602], ["O", 0.7822, 0.0665, 0.6769], ["O", 0.0052, 0.3018, 0.9488], ["O", 0.5717, 0.4971, 0.4675], ["O", 0.2443, 0.5977, 0.6127], ["Sc", 0.8196, 0.6284, 0.8689], ["O", 0.1456, 0.7561, 0.7508], ["Sc", 0.7152, 0.3201, 0.5885], ["O", 0.9843, 0.8116, 0.9617], ["O", 0.6258, 0.1251, 0.9888], ["Sc", 0.8584, 0.7223, 0.5899], ["O", 0.0333, 0.9554, 0.8938], ["O", 0.2203, 0.2194, 0.4659], ["O", 0.9042, 0.4961, 0.901], ["O", 0.9791, 0.6335, 0.6312], ["Si", 0.8827, 0.5751, 0.6653], ["O", 0.2939, 0.4797, 0.9553], ["Si", 0.0821, 0.858, 0.928], ["Si", 0.3643, 0.4907, 0.9115], ["Si", 0.4837, 0.8849, 0.6185], ["O", 0.2443, 0.4694, 0.6803], ["O", 0.3265, 0.0088, 0.842], ["Si", 0.1307, 0.1177, 0.7003], ["Sc", 0.4975, 0.5418, 0.5232], ["O", 0.719, 0.5853, 0.761], ["Si", 0.464, 0.7511, 0.765], ["Sc", 0.8375, 0.995, 0.5536], ["O", 0.1991, 0.9393, 0.9445], ["O", 0.7462, 0.9526, 0.951], ["O", 0.5998, 0.9555, 0.6381], ["O", 0.492, 0.5661, 0.9153], ["O", 0.6415, 0.5857, 0.9788], ["O", 0.7042, 0.9106, 0.5262], ["O", 0.6616, 0.3214, 0.6538], ["Sc", 0.696, 0.8937, 0.8965], ["O", 0.8849, 0.3929, 0.59], ["O", 0.8059, 0.8243, 0.7538], ["Si", 0.7262, 0.198, 0.8737], ["O", 0.2731, 0.5572, 0.8795], ["O", 0.117, 0.6203, 0.4289], ["O", 0.5942, 0.1688, 0.7771], ["Si", 0.8577, 0.2509, 0.505], ["O", 0.3535, 0.1382, 0.9128], ["Sc", 0.3632, 0.8618, 0.4987], ["Sc", 0.87, 0.9839, 0.7254], ["O", 0.3375, 0.7884, 0.8716], ["O", 0.4709, 0.7406, 0.6318], ["Si", 0.1373, 0.8659, 0.7184], ["O", 0.5125, 0.7335, 0.5135], ["O", 0.9586, 0.3608, 0.5137], ["Sc", 0.2081, 0.064, 0.89], ["O", 0.4063, 0.2953, 0.6515], ["O", 0.6724, 0.7191, 0.5733], ["O", 0.053, 0.0266, 0.4487], ["Sc", 0.6918, 0.8984, 0.801], ["O", 0.1125, 0.1176, 0.8366], ["O", 0.5029, 0.5082, 0.6639], ["O", 0.1823, 0.0106, 0.735], ["O", 0.1238, 0.6281, 0.9876], ["O", 0.5084, 0.6386, 0.795], ["O", 0.4042, 0.6987, 0.7236], ["Si", 0.2235, 0.6919, 0.8704], ["O", 0.2804, 0.7752, 0.4577], ["O", 0.3656, 0.2324, 0.7823], ["O", 0.1379, 0.1233, 0.9809], ["O", 0.698, 0.7022, 0.9093], ["O", 0.7512, 0.1191, 0.5974], ["O", 0.932, 0.1256, 0.5192], ["Sc", 0.5935, 0.598, 0.6177], ["O", 0.3836, 0.3734, 0.4352], ["O", 0.7396, 0.702, 0.4569], ["O", 0.811, 0.4132, 0.9709], ["O", 0.8788, 0.8745, 0.4268], ["Sc", 0.9471, 0.9993, 0.8421], ["O", 0.8071, 0.2714, 0.9063], ["O", 0.7588, 0.6082, 0.6397], ["Si", 0.4047, 0.8799, 0.8394], ["O", 0.0266, 0.8898, 0.8022], ["O", 0.519, 0.7758, 0.954], ["O", 0.1674, 0.3116, 0.6298], ["Sc", 0.1023, 0.4777, 0.6336], ["O", 0.7915, 0.2712, 0.7452], ["Si", 0.0643, 0.7495, 0.7933], ["Si", 0.6035, 0.8161, 0.543], ["Sc", 0.3517, 0.6281, 0.6726], ["Sc", 0.2474, 0.1013, 0.7957], ["O", 0.4915, 0.2898, 0.9571], ["Si", 0.6196, 0.5392, 0.7969], ["Si", 0.8861, 0.3772, 0.9297], ["O", 0.9434, 0.6587, 0.7878], ["O", 0.5517, 0.8954, 0.8485], ["Si", 0.7372, 0.0123, 0.6329], ["O", 0.9087, 0.4969, 0.4474], ["O", 0.7602, 0.2545, 0.8282], ["O", 0.8061, 0.8271, 0.8488], ["O", 0.8204, 0.9025, 0.6113], ["O", 0.0919, 0.5013, 0.5645], ["O", 0.3635, 0.9041, 0.9937], ["O", 0.1259, 0.7345, 0.9048], ["Si", 0.7404, 0.1935, 0.7835], ["O", 0.8232, 0.2505, 0.4568], ["O", 0.3267, 0.5324, 0.5369], ["Si", 0.5263, 0.3601, 0.6731], ["O", 0.3624, 0.9619, 0.63], ["O", 0.1526, 0.0528, 0.6561], ["O", 0.002, 0.8908, 0.7023], ["O", 0.2236, 0.8292, 0.6783], ["O", 0.4564, 0.9712, 0.464], ["O", 0.7717, 0.0551, 0.8692], ["O", 0.6977, 0.5454, 0.8383], ["O", 0.5569, 0.4045, 0.7913], ["Si", 0.8339, 0.6773, 0.753], ["Si", 0.2185, 0.59, 0.5638], ["O", 0.367, 0.8312, 0.7936], ["O", 0.4941, 0.8926, 0.568], ["Si", 0.4578, 0.2416, 0.9113], ["O", 0.1864, 0.7234, 0.5429], ["O", 0.7348, 0.2785, 0.5301], ["O", 0.5743, 0.848, 0.7599], ["O", 0.9889, 0.1504, 0.7093], ["O", 0.3967, 0.3617, 0.8898], ["O", 0.2241, 0.2321, 0.7044], ["Sc", 0.1156, 0.1038, 0.4944], ["Si", 0.222, 0.9313, 0.6406], ["O", 0.8717, 0.581, 0.5382], ["Si", 0.1205, 0.8539, 0.5542], ["O", 0.5115, 0.3222, 0.7204], ["O", 0.9714, 0.851, 0.5506], ["O", 0.5921, 0.471, 0.5719], ["Sc", 0.8399, 0.2673, 0.6895], ["O", 0.1936, 0.9535, 0.5251], ["O", 0.5812, 0.2001, 0.8858], ["O", 0.9255, 0.4322, 0.6719]]}, "structure_after_r2scan": {"lattice_angstrom": [[10.88, 0.0, 0.0], [0.0, 10.88, 0.0], [0.0, 0.0, 32.613]], "sites_fractional": [["Si", 0.9811, 0.9671, 0.4104], ["Si", 0.2707, 0.2729, 0.4235], ["Si", 0.007, 0.5296, 0.4125], ["Si", 0.2254, 0.7164, 0.4162], ["Si", 0.5171, 0.0212, 0.4213], ["Si", 0.7365, 0.211, 0.4168], ["Si", 0.4924, 0.4655, 0.4234], ["Si", 0.7742, 0.7703, 0.4142], ["Si", 0.1233, 0.3733, 0.38], ["Si", 0.3744, 0.1291, 0.3797], ["Si", 0.1311, 0.8649, 0.3734], ["Si", 0.3818, 0.6133, 0.3801], ["Si", 0.6317, 0.3666, 0.3788], ["Si", 0.8751, 0.1153, 0.3728], ["Si", 0.619, 0.8754, 0.3785], ["Si", 0.8745, 0.6332, 0.3696], ["Si", 0.0014, 0.2503, 0.3348], ["Si", 0.2532, 0.0023, 0.3351], ["Si", 0.003, 0.7527, 0.3302], ["Si", 0.25, 0.4962, 0.3356], ["Si", 0.4997, 0.2493, 0.335], ["Si", 0.7438, 0.9944, 0.333], ["Si", 0.4978, 0.7467, 0.336], ["Si", 0.7475, 0.4972, 0.334], ["Si", 0.125, 0.125, 0.2919], ["Si", 0.375, 0.375, 0.2919], ["Si", 0.125, 0.625, 0.2919], ["Si", 0.375, 0.875, 0.2919], ["Si", 0.625, 0.125, 0.2919], ["Si", 0.875, 0.375, 0.2919], ["Si", 0.625, 0.625, 0.2919], ["Si", 0.875, 0.875, 0.2919], ["Si", 0.0, 0.0, 0.2502], ["Si", 0.25, 0.25, 0.2502], ["Si", 0.0, 0.5, 0.2502], ["Si", 0.25, 0.75, 0.2502], ["Si", 0.5, 0.0, 0.2502], ["Si", 0.75, 0.25, 0.2502], ["Si", 0.5, 0.5, 0.2502], ["Si", 0.75, 0.75, 0.2502], ["Si", 0.125, 0.375, 0.2085], ["Si", 0.375, 0.125, 0.2085], ["Si", 0.125, 0.875, 0.2085], ["Si", 0.375, 0.625, 0.2085], ["Si", 0.625, 0.375, 0.2085], ["Si", 0.875, 0.125, 0.2085], ["Si", 0.625, 0.875, 0.2085], ["Si", 0.875, 0.625, 0.2085], ["Si", 0.0, 0.25, 0.1668], ["Si", 0.25, 0.0, 0.1668], ["Si", 0.0, 0.75, 0.1668], ["Si", 0.25, 0.5, 0.1668], ["Si", 0.5, 0.25, 0.1668], ["Si", 0.75, 0.0, 0.1668], ["Si", 0.5, 0.75, 0.1668], ["Si", 0.75, 0.5, 0.1668], ["Si", 0.125, 0.125, 0.1251], ["Si", 0.375, 0.375, 0.1251], ["Si", 0.125, 0.625, 0.1251], ["Si", 0.375, 0.875, 0.1251], ["Si", 0.625, 0.125, 0.1251], ["Si", 0.875, 0.375, 0.1251], ["Si", 0.625, 0.625, 0.1251], ["Si", 0.875, 0.875, 0.1251], ["Si", 0.9956, 0.0035, 0.0819], ["Si", 0.2505, 0.2526, 0.0826], ["Si", 0.9994, 0.497, 0.0821], ["Si", 0.2511, 0.7519, 0.084], ["Si", 0.4945, 0.0058, 0.0833], ["Si", 0.7582, 0.2444, 0.0821], ["Si", 0.4968, 0.5038, 0.083], ["Si", 0.7484, 0.7512, 0.083], ["Si", 0.1283, 0.3743, 0.0386], ["Si", 0.365, 0.1257, 0.0389], ["Si", 0.1248, 0.878, 0.0436], ["Si", 0.3772, 0.6354, 0.0396], ["Si", 0.6224, 0.3698, 0.0457], ["Si", 0.8828, 0.1249, 0.0333], ["Si", 0.6243, 0.8822, 0.0429], ["Si", 0.8709, 0.6233, 0.0413], ["Si", 0.0415, 0.2289, 0.9915], ["Si", 0.2376, 0.9957, 0.9955], ["Si", 0.0233, 0.7291, 0.0052], ["Si", 0.2316, 0.5277, 0.0007], ["Si", 0.5237, 0.2282, 0.003], ["Si", 0.7246, 0.0147, 0.9968], ["Si", 0.4671, 0.8028, 0.002], ["Si", 0.7382, 0.4948, 0.0041], ["O", 0.7944, 0.0594, 0.7835], ["Sc", 0.7732, 0.5505, 0.4805], ["O", 0.1468, 0.676, 0.8266], ["O", 0.6285, 0.1186, 0.4341], ["Si", 0.4825, 0.2864, 0.772], ["O", 0.8763, 0.6458, 0.7121], ["Si", 0.5841, 0.6476, 0.9398], ["Si", 0.2488, 0.3263, 0.6705], ["Si", 0.932, 0.4618, 0.5551], ["O", 0.1375, 0.884, 0.6033], ["O", 0.7661, 0.0705, 0.6781], ["O", 0.0046, 0.2975, 0.9471], ["O", 0.5634, 0.4983, 0.4687], ["O", 0.2289, 0.5984, 0.6159], ["Sc", 0.8121, 0.6265, 0.8692], ["O", 0.1265, 0.7572, 0.7521], ["Sc", 0.6936, 0.3174, 0.5887], ["O", 0.9792, 0.8066, 0.9636], ["O", 0.6229, 0.1235, 0.9891], ["Sc", 0.846, 0.7266, 0.5921], ["O", 0.0166, 0.9633, 0.8996], ["O", 0.2155, 0.2182, 0.4665], ["O", 0.8965, 0.4908, 0.9004], ["O", 0.9629, 0.637, 0.6347], ["Si", 0.8659, 0.5787, 0.6686], ["O", 0.2923, 0.4754, 0.9581], ["Si", 0.0722, 0.8565, 0.9292], ["Si", 0.3569, 0.4891, 0.9137], ["Si", 0.4707, 0.8835, 0.6208], ["O", 0.2308, 0.4722, 0.6842], ["O", 0.3081, 0.0072, 0.8494], ["Si", 0.1155, 0.1193, 0.7032], ["Sc", 0.4812, 0.5386, 0.5231], ["O", 0.7044, 0.5912, 0.764], ["Si", 0.4527, 0.761, 0.7677], ["Sc", 0.8251, 0.9994, 0.5545], ["O", 0.1954, 0.9298, 0.945], ["O", 0.7437, 0.9519, 0.952], ["O", 0.5868, 0.9525, 0.6412], ["O", 0.4843, 0.5655, 0.9161], ["O", 0.638, 0.5779, 0.979], ["O", 0.693, 0.9081, 0.5291], ["O", 0.6433, 0.3218, 0.6563], ["Sc", 0.6848, 0.8896, 0.8998], ["O", 0.8602, 0.3947, 0.5924], ["O", 0.7973, 0.8279, 0.7577], ["Si", 0.7178, 0.1969, 0.8747], ["O", 0.2591, 0.5542, 0.8835], ["O", 0.1156, 0.6211, 0.43], ["O", 0.5822, 0.1743, 0.7798], ["Si", 0.8447, 0.2522, 0.506], ["O", 0.3506, 0.1368, 0.9174], ["Sc", 0.358, 0.8652, 0.4981], ["Sc", 0.8524, 0.9861, 0.7263], ["O", 0.3304, 0.7791, 0.8725], ["O", 0.4569, 0.7394, 0.6344], ["Si", 0.1197, 0.868, 0.7201], ["O", 0.5022, 0.7301, 0.5167], ["O", 0.938, 0.367, 0.5167], ["Sc", 0.1924, 0.0772, 0.9004], ["O", 0.388, 0.2972, 0.6545], ["O", 0.6596, 0.7213, 0.5778], ["O", 0.0468, 0.0243, 0.4505], ["Sc", 0.6825, 0.9048, 0.8055], ["O", 0.0987, 0.1207, 0.8422], ["O", 0.4883, 0.5091, 0.6671], ["O", 0.163, 0.0111, 0.7379], ["O", 0.1243, 0.6281, 0.9878], ["O", 0.4933, 0.6458, 0.7974], ["O", 0.3919, 0.7087, 0.7262], ["Si", 0.2131, 0.6876, 0.8709], ["O", 0.2782, 0.7703, 0.4592], ["O", 0.3524, 0.2299, 0.7868], ["O", 0.142, 0.1227, 0.9757], ["O", 0.694, 0.6976, 0.9106], ["O", 0.7315, 0.1199, 0.5989], ["O", 0.9224, 0.1292, 0.5206], ["Sc", 0.5794, 0.5964, 0.6196], ["O", 0.3792, 0.3731, 0.4374], ["O", 0.7329, 0.7017, 0.4566], ["O", 0.813, 0.4099, 0.9719], ["O", 0.8767, 0.8726, 0.4282], ["Sc", 0.9429, 0.0036, 0.8464], ["O", 0.8013, 0.2658, 0.9077], ["O", 0.7415, 0.6127, 0.644], ["Si", 0.3914, 0.8829, 0.8435], ["O", 0.025, 0.8867, 0.8092], ["O", 0.5195, 0.7741, 0.9548], ["O", 0.1467, 0.3148, 0.6348], ["Sc", 0.0877, 0.4832, 0.6379], ["O", 0.7769, 0.2775, 0.7463], ["Si", 0.0552, 0.7474, 0.7963], ["Si", 0.5919, 0.814, 0.5458], ["Sc", 0.3402, 0.6313, 0.6759], ["Sc", 0.234, 0.0971, 0.8023], ["O", 0.492, 0.2924, 0.9587], ["Si", 0.6033, 0.5448, 0.7994], ["Si", 0.8826, 0.3729, 0.9299], ["O", 0.9304, 0.6601, 0.792], ["O", 0.5385, 0.8992, 0.8521], ["Si", 0.7216, 0.0136, 0.6343], ["O", 0.9108, 0.501, 0.4497], ["O", 0.7519, 0.2568, 0.8296], ["O", 0.7925, 0.8249, 0.8506], ["O", 0.8092, 0.9073, 0.6134], ["O", 0.0746, 0.4979, 0.5694], ["O", 0.3657, 0.9065, 0.9922], ["O", 0.1072, 0.7392, 0.9011], ["Si", 0.7289, 0.198, 0.7848], ["O", 0.8142, 0.2563, 0.4579], ["O", 0.3115, 0.5308, 0.5409], ["Si", 0.5092, 0.3604, 0.6761], ["O", 0.35, 0.9611, 0.6327], ["O", 0.1415, 0.0557, 0.659], ["O", 0.9849, 0.8934, 0.7034], ["O", 0.2066, 0.8313, 0.6803], ["O", 0.4536, 0.9718, 0.464], ["O", 0.759, 0.0527, 0.8688], ["O", 0.6824, 0.5473, 0.8406], ["O", 0.5392, 0.4107, 0.7931], ["Si", 0.8218, 0.6806, 0.7566], ["Si", 0.2017, 0.5881, 0.567], ["O", 0.3565, 0.8448, 0.7959], ["O", 0.483, 0.8919, 0.5706], ["Si", 0.4528, 0.2422, 0.9138], ["O", 0.1637, 0.719, 0.5464], ["O", 0.72, 0.2703, 0.5316], ["O", 0.5661, 0.8544, 0.7633], ["O", 0.973, 0.152, 0.7109], ["O", 0.3875, 0.3596, 0.892], ["O", 0.2083, 0.2341, 0.7082], ["Sc", 0.1084, 0.1052, 0.495], ["Si", 0.2083, 0.9335, 0.6425], ["O", 0.8584, 0.587, 0.5421], ["Si", 0.1081, 0.8551, 0.5555], ["O", 0.4923, 0.3223, 0.7233], ["O", 0.9584, 0.8561, 0.553], ["O", 0.5756, 0.4715, 0.5731], ["Sc", 0.8241, 0.2693, 0.6905], ["O", 0.1844, 0.9506, 0.5263], ["O", 0.5732, 0.2013, 0.8867], ["O", 0.9088, 0.4357, 0.6745]]}, "definitions": "The barrier for holes is the channel's valence edge less the insulator's, and that for electrons is the insulator's conduction edge less the channel's. By our own rule, the glass's valence edge passes over one filled level for every 20 anions, which in oxides usually puts it 0.2 to 0.7 eV under the highest, and with nitrogen can put it further. Its conduction edge passes over up to as many empty levels that are spread over fewer than ten atoms.", "run_times": ["r²SCAN and HSE06 on the channel's crystal in our DFT code (8 atoms): 26 s on 16 vCPUs (Intel Xeon).", "melt, quench and vibrations of the glass with PET-MAD, 6 runs (112 atoms): 978 to 3,005 s each on 4 vCPUs (AMD EPYC, Intel Xeon).", "r²SCAN relaxation of the glass in our DFT code, 6 runs (112 atoms): 117 to 459 s each on 16 vCPUs (AMD EPYC).", "levels of the glass in our DFT code, once with HSE06 and twice with dielectric-dependent PBE0, 6 runs (112 atoms): 226 to 379 s each on 16 vCPUs (AMD EPYC, Intel Xeon).", "melt and quench of the insulator on the channel with PET-MAD, 10 runs (230 atoms): 698 to 2,153 s each on 16 vCPUs (AMD EPYC, Intel Xeon).", "r²SCAN relaxation of the stack in our DFT code, 10 runs (230 atoms): 158 to 344 s each on 16 vCPUs (AMD EPYC, Intel Xeon)."]}